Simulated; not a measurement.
{"material": "Mo(110) on TaN(10−10) (tungsten carbide structure)", "family": "metal films on conducting carbides and nitrides", "design": {"metal": "Mo(110)", "substrate": "theta-TaN(10-10)"}, "interface": "Mo(110) on TaN(10−10) (tungsten carbide structure)", "metal_structure": "bcc", "model": "A clean film on a clean face, at 0 K. It is strained to a common cell with at least six of its atoms to a layer, and never to a smaller one or a multiple of that, even where the two lattices match, so it usually meets the face at many different sites. The work of adhesion is the work to part them, or twice the metal's surface energy if that is less. The contact angle follows from it by the Young–Dupré equation.", "method": "r²SCAN+rVV10 with PAW at 450 eV, in the DFT code. The learned potential PET-MAD searched for the face's reconstruction and the film's placing, and DFT relaxed the lowest that it found, with the ceramic's lower half held and the film's outer layers rigid. There is no dipole correction. Each material's crystal and surface energy, and an insulator's band edges, were calculated once beforehand, and aren't among this design's timed runs.", "check_against_measurements": {"summary": "The work of adhesion was compared with published wetting, mostly read at second hand (Samsonov 1980, Xiao 1996, Nicholas 1998, Frage 2002, and others). Nearly all is of liquid drops, whose works were divided by 0.78, the median ratio of the liquids' measured tensions to the calculated surface energies. Only six pairs on these crystals were scored, too few for a verdict. Changes between Ag, Cu, Co and Ni on TiN were 0.89 J/m² off, against 1.68 for predicting none. The one change of substrate was 2.7 J/m² off, against a single doubtful angle for Co on ZrN, so the least change is supported only for a change of metal. On TiN and TiC, Ag, Cu, Co and Sn came out 0.5 to 1.2 J/m² too high. Pairs that reacted in the laboratory or were disputed were left out, though some are allowed here, such as Co on TiC. The angle was not scored, and the height is unchecked. Those six are all on the rock salt structure. Two that were found later, Cu on Mo₂C and Ag on Ti₂SnC, were missed by 0.1 and 0.2 J/m². The second was calculated to wet fully, so its value is just twice silver's surface energy. The other structures are unchecked, as are films of Sb, Bi and compounds.", "properties": {"work of adhesion": {"bar": "missed, with an error in a change of 1.30 J/m² where at most 0.45 was allowed, on 4 independent changes where 8 were needed", "least_change_taken_as_resolved": "1.5 J/m²"}}}, "work_of_adhesion_J_per_m2": 3.62, "work_to_part_J_per_m2": 3.62, "work_to_part_before_sides_relax_J_per_m2": 4.17, "work_to_part_by_PET_MAD_J_per_m2": 2.83, "given_back_as_sides_relax_J_per_m2": {"film": 0.22, "ceramic": 0.33}, "contact_angle_degrees": 86, "metal_surface_energy_J_per_m2": 3.37, "ceramic_surface_energy_mean_of_both_faces_J_per_m2": 2.44, "first_layer_above_highest_ceramic_atom_angstrom": 1.84, "first_layer_to_nearest_ceramic_atom": {"Mo–Ta": {"least_angstrom": 2.8, "mean_angstrom": 2.95, "film_atoms": 12, "film_atoms_near_the_least": 11, "near_means_within_angstrom": 0.35}, "Mo–N": {"least_angstrom": 2.02, "mean_angstrom": 2.24, "film_atoms": 12, "film_atoms_near_the_least": 10, "near_means_within_angstrom": 0.35}}, "in_the_top_angstrom_of_a_cell_of_the_bare_face": "1 N and 1 Ta", "area_angstrom2": 84.4, "film_principal_strains": [0.007, -0.0007], "angle_as_laid_between_film_shortest_in_plane_bond_and_face_shortest_repeat_degrees": 45.5, "k_mesh": [3, 3, 1], "crystals": ["TaN is indexed in P-6m2, with a = 2.930 Å, c = 2.880 Å, as DFT relaxed it. It started from the Crystallography Open Database's entry 1538016, which PET-MAD relaxed first."], "structure_relaxed_by_PET_MAD": {"cell_angstrom": [[-5.86, -5.76, 0.0], [5.86, -8.64, 0.0], [0.0, 0.0, 28.244]], "elements": ["Ta", "Ta", "Ta", "Ta", "Ta", "Ta", "Ta", "Ta", "Ta", "Ta", "N", "N", "N", "N", "N", "N", "N", "N", "N", "N", "Ta", "Ta", "Ta", "Ta", "Ta", "Ta", "Ta", "Ta", "Ta", "Ta", "N", "N", "N", "N", "N", "N", "N", "N", "N", "N", "Ta", "Ta", "Ta", "Ta", "Ta", "Ta", "Ta", "Ta", "Ta", "Ta", "N", "N", "N", "N", "N", "N", "N", "N", "N", "N", "Ta", "Ta", "Ta", "Ta", "Ta", "Ta", "Ta", "Ta", "Ta", "Ta", "N", "N", "N", "N", "N", "N", "N", "N", "N", "N", "Mo", "Mo", "Mo", "Mo", "Mo", "Mo", "Mo", "Mo", "Mo", "Mo", "Mo", "Mo", "Mo", "Mo", "Mo", "Mo", "Mo", "Mo", "Mo", "Mo", "Mo", "Mo", "Mo", "Mo", "Mo", "Mo", "Mo", "Mo", "Mo", "Mo", "Mo", "Mo", "Mo", "Mo", "Mo", "Mo", "Mo", "Mo", "Mo", "Mo", "Mo", "Mo", "Mo", "Mo", "Mo", "Mo", "Mo", "Mo"], "positions_angstrom": [[4.371, -7.217, 5.958], [1.441, -10.097, 5.958], [-1.488, -10.097, 5.958], [1.441, -4.337, 5.958], [1.441, -7.217, 5.958], [-1.488, -7.217, 5.958], [-4.418, -7.217, 5.958], [-1.488, -4.337, 5.958], [1.441, -12.977, 5.958], [4.371, -10.097, 5.958], [-0.025, -11.538, 5.5], [2.905, -8.658, 5.5], [-0.025, -8.658, 5.5], [-2.955, -8.658, 5.5], [2.905, -5.778, 5.5], [-0.025, -5.778, 5.5], [-2.955, -5.778, 5.5], [-0.025, -2.898, 5.5], [2.905, -11.538, 5.5], [5.835, -8.658, 5.5], [0.0, -11.521, 8.303], [2.93, -8.641, 8.303], [0.0, -8.641, 8.303], [-2.93, -8.641, 8.303], [2.93, -5.761, 8.303], [0.0, -5.761, 8.303], [-2.93, -5.761, 8.303], [0.0, -2.881, 8.303], [-2.93, -2.881, 8.303], [0.0, -0.001, 8.303], [-1.465, -10.08, 9.175], [1.465, -7.2, 9.175], [-1.465, -7.2, 9.175], [-4.395, -7.2, 9.175], [1.465, -4.32, 9.175], [-1.465, -4.32, 9.175], [-4.395, -4.32, 9.175], [-1.465, -1.44, 9.175], [1.465, -10.08, 9.175], [4.395, -7.2, 9.175], [-1.465, -11.522, 10.85], [1.465, -8.638, 10.857], [-1.465, -8.641, 10.853], [1.467, -2.88, 10.863], [1.458, -5.759, 10.864], [-1.464, -5.76, 10.865], [-4.384, -5.761, 10.863], [-1.461, -2.878, 10.853], [1.468, -11.521, 10.856], [4.399, -8.638, 10.851], [0.008, -10.094, 11.684], [2.915, -7.195, 11.685], [-0.003, -7.21, 11.703], [-2.923, -7.203, 11.704], [-2.944, -10.082, 11.689], [-0.002, -4.321, 11.706], [-2.922, -4.312, 11.702], [0.019, -1.442, 11.687], [2.926, -10.068, 11.683], [0.02, -12.968, 11.685], [-0.008, -11.523, 13.415], [2.942, -8.636, 13.418], [-0.003, -8.66, 13.408], [-2.926, -8.642, 13.433], [2.933, -5.752, 13.434], [-0.01, -5.765, 13.437], [-2.921, -5.752, 13.436], [-0.0, -2.876, 13.434], [-2.926, -2.857, 13.405], [0.002, -0.006, 13.433], [-1.495, -10.07, 14.034], [1.412, -7.194, 14.233], [-1.438, -7.215, 14.196], [-4.33, -7.211, 14.25], [1.403, -4.315, 14.264], [-1.494, -4.302, 14.196], [-4.343, -4.324, 14.232], [-1.429, -1.45, 14.028], [1.466, -10.079, 14.225], [4.397, -7.199, 13.987], [0.949, -14.145, 16.104], [-1.066, -15.984, 16.069], [1.459, -17.269, 16.018], [3.986, -18.559, 16.073], [-2.903, -18.205, 16.041], [-0.454, -19.056, 16.095], [1.97, -20.389, 16.089], [4.39, -21.592, 16.025], [-2.48, -21.25, 16.094], [-0.033, -22.103, 16.044], [2.41, -23.591, 16.168], [0.512, -25.351, 16.167], [0.727, -12.591, 18.266], [-1.225, -14.509, 18.303], [1.201, -15.714, 18.322], [3.652, -16.916, 18.275], [-3.157, -16.459, 18.276], [-0.733, -17.625, 18.275], [1.717, -18.828, 18.324], [4.14, -20.031, 18.299], [-2.673, -19.575, 18.265], [-0.264, -20.728, 18.266], [2.192, -21.951, 18.27], [0.215, -23.843, 18.276], [0.971, -14.152, 20.522], [-0.983, -16.072, 20.522], [1.459, -17.272, 20.522], [3.9, -18.472, 20.522], [-2.936, -17.992, 20.522], [-0.494, -19.192, 20.522], [1.947, -20.392, 20.522], [4.389, -21.592, 20.522], [-2.448, -21.112, 20.522], [-0.006, -22.312, 20.522], [2.436, -23.512, 20.522], [0.482, -25.432, 20.522], [0.726, -12.592, 22.744], [-1.227, -14.512, 22.744], [1.215, -15.712, 22.744], [3.656, -16.912, 22.744], [-3.18, -16.432, 22.744], [-0.738, -17.632, 22.744], [1.703, -18.832, 22.744], [4.145, -20.032, 22.744], [-2.692, -19.552, 22.744], [-0.25, -20.752, 22.744], [2.192, -21.952, 22.744], [0.238, -23.872, 22.744]]}, "structure_relaxed_by_DFT": {"cell_angstrom": [[-5.86, -5.76, 0.0], [5.86, -8.64, 0.0], [0.0, 0.0, 28.244]], "elements": ["Ta", "Ta", "Ta", "Ta", "Ta", "Ta", "Ta", "Ta", "Ta", "Ta", "N", "N", "N", "N", "N", "N", "N", "N", "N", "N", "Ta", "Ta", "Ta", "Ta", "Ta", "Ta", "Ta", "Ta", "Ta", "Ta", "N", "N", "N", "N", "N", "N", "N", "N", "N", "N", "Ta", "Ta", "Ta", "Ta", "Ta", "Ta", "Ta", "Ta", "Ta", "Ta", "N", "N", "N", "N", "N", "N", "N", "N", "N", "N", "Ta", "Ta", "Ta", "Ta", "Ta", "Ta", "Ta", "Ta", "Ta", "Ta", "N", "N", "N", "N", "N", "N", "N", "N", "N", "N", "Mo", "Mo", "Mo", "Mo", "Mo", "Mo", "Mo", "Mo", "Mo", "Mo", "Mo", "Mo", "Mo", "Mo", "Mo", "Mo", "Mo", "Mo", "Mo", "Mo", "Mo", "Mo", "Mo", "Mo", "Mo", "Mo", "Mo", "Mo", "Mo", "Mo", "Mo", "Mo", "Mo", "Mo", "Mo", "Mo", "Mo", "Mo", "Mo", "Mo", "Mo", "Mo", "Mo", "Mo", "Mo", "Mo", "Mo", "Mo"], "positions_angstrom": [[4.371, -7.217, 5.958], [1.441, -10.097, 5.958], [-1.488, -10.097, 5.958], [1.441, -4.337, 5.958], [1.441, -7.217, 5.958], [-1.488, -7.217, 5.958], [-4.418, -7.217, 5.958], [-1.488, -4.337, 5.958], [1.441, -12.977, 5.958], [4.371, -10.097, 5.958], [-0.025, -11.538, 5.5], [2.905, -8.658, 5.5], [-0.025, -8.658, 5.5], [-2.955, -8.658, 5.5], [2.905, -5.778, 5.5], [-0.025, -5.778, 5.5], [-2.955, -5.778, 5.5], [-0.025, -2.898, 5.5], [2.905, -11.538, 5.5], [5.835, -8.658, 5.5], [0.0, -11.521, 8.303], [2.93, -8.641, 8.303], [0.0, -8.641, 8.303], [-2.93, -8.641, 8.303], [2.93, -5.761, 8.303], [0.0, -5.761, 8.303], [-2.93, -5.761, 8.303], [0.0, -2.881, 8.303], [-2.93, -2.881, 8.303], [0.0, -0.001, 8.303], [-1.465, -10.08, 9.175], [1.465, -7.2, 9.175], [-1.465, -7.2, 9.175], [-4.395, -7.2, 9.175], [1.465, -4.32, 9.175], [-1.465, -4.32, 9.175], [-4.395, -4.32, 9.175], [-1.465, -1.44, 9.175], [1.465, -10.08, 9.175], [4.395, -7.2, 9.175], [-1.464, -11.52, 10.85], [1.464, -8.639, 10.856], [-1.465, -8.64, 10.854], [1.466, -2.88, 10.854], [1.46, -5.759, 10.857], [-1.464, -5.76, 10.86], [-4.388, -5.76, 10.857], [-1.462, -2.879, 10.854], [1.468, -11.52, 10.856], [4.396, -8.639, 10.85], [0.005, -10.089, 11.694], [2.919, -7.199, 11.693], [0.001, -7.206, 11.71], [-2.926, -7.197, 11.71], [-2.944, -10.076, 11.697], [-0.001, -4.322, 11.71], [-2.928, -4.313, 11.709], [0.016, -1.444, 11.697], [2.927, -10.07, 11.694], [0.013, -12.961, 11.693], [-0.01, -11.52, 13.412], [2.943, -8.64, 13.413], [0.0, -8.658, 13.405], [-2.926, -8.64, 13.406], [2.934, -5.759, 13.408], [-0.005, -5.765, 13.414], [-2.922, -5.754, 13.413], [-0.001, -2.88, 13.407], [-2.927, -2.861, 13.404], [-0.0, -0.0, 13.409], [-1.492, -10.067, 14.018], [1.422, -7.189, 14.206], [-1.439, -7.21, 14.164], [-4.344, -7.206, 14.203], [1.42, -4.316, 14.206], [-1.489, -4.308, 14.162], [-4.349, -4.33, 14.205], [-1.433, -1.452, 14.016], [1.466, -10.079, 14.224], [4.396, -7.199, 13.987], [1.005, -14.19, 16.052], [-1.077, -15.97, 16.029], [1.462, -17.276, 16.028], [4.0, -18.579, 16.031], [-2.913, -18.203, 16.043], [-0.47, -19.032, 16.073], [1.914, -20.351, 16.044], [4.392, -21.595, 16.004], [-2.467, -21.279, 16.073], [-0.023, -22.107, 16.044], [2.397, -23.568, 16.173], [0.526, -25.377, 16.173], [0.736, -12.605, 18.264], [-1.214, -14.502, 18.277], [1.205, -15.722, 18.304], [3.668, -16.928, 18.261], [-3.158, -16.441, 18.265], [-0.744, -17.62, 18.261], [1.718, -18.826, 18.306], [4.137, -20.046, 18.275], [-2.666, -19.565, 18.263], [-0.269, -20.743, 18.262], [2.187, -21.944, 18.266], [0.222, -23.866, 18.266], [0.974, -14.154, 20.489], [-0.979, -16.074, 20.489], [1.462, -17.274, 20.489], [3.904, -18.474, 20.489], [-2.933, -17.994, 20.489], [-0.491, -19.194, 20.489], [1.95, -20.394, 20.489], [4.392, -21.594, 20.489], [-2.444, -21.114, 20.489], [-0.003, -22.314, 20.489], [2.439, -23.514, 20.489], [0.486, -25.434, 20.489], [0.73, -12.594, 22.712], [-1.224, -14.514, 22.712], [1.218, -15.714, 22.712], [3.66, -16.914, 22.712], [-3.177, -16.434, 22.712], [-0.735, -17.634, 22.712], [1.706, -18.834, 22.712], [4.148, -20.034, 22.712], [-2.688, -19.554, 22.712], [-0.247, -20.754, 22.712], [2.195, -21.954, 22.712], [0.241, -23.874, 22.712]]}, "run_times": ["search of a film's placings with PET-MAD (128 atoms): 49 s on 16 vCPUs (Intel Xeon).", "r²SCAN+rVV10 relaxation of a slab, 5 runs (48 to 128 atoms): 49 to 271 s each on 16 vCPUs (AMD EPYC, Intel Xeon)."]}